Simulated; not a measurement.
{"formula": "RbTbSe2", "space_group": "R-3m", "property": "relaxed structure and ground state", "method": {"name": "LAK", "program": "VASP 6.6.1", "in_general": "The crystal is relaxed with density functional theory in VASP, a plane-wave PAW code, using LAK, a meta-GGA functional, with spin. DFT starts from a learned potential's guess (PET-MAD or PET-OMat) where that lies near the starting structure, and from the starting structure too where the guess goes far. A few collinear magnetic orders are tried wherever a moment survives, and the relaxation keeps the starting symmetry unless such an order lowers it. All this is at 0 K, for perfectly ordered crystals, without zero-point energy, spin–orbit coupling, a Hubbard U or long-range dispersion forces. VASP gives the energies, forces and stresses, and our own optimiser moves the atoms and the cell, with the stress corrected for the finite cutoff.", "caveats": ["Holding 4f in the core can leave false steps in formation energy against La and Lu, which keep it in the valence. We haven't measured them in LAK. A frozen 4f shell overstates the lanthanides' contraction. In our r²SCAN tests against measured cells, insulators' volumes were typically 2% too large with Pr or Nd and 1 to 2% too small with Dy to Tm, against 0.5% too large with Y, La or Lu.", "Our PAW files hold the 4f electrons of Tb in the core, as those of a trivalent ion, so its 4f moments and levels are left out unless a method treats that shell by name."]}, "notes": ["Tb is calculated as trivalent, with its 4f electrons held in the core, so their moment and levels are left out.", "Holding 4f in the core can leave false steps in formation energy against La and Lu, which keep it in the valence. We haven't measured them in LAK. A frozen 4f shell overstates the lanthanides' contraction. In our r²SCAN tests against measured cells, insulators' volumes were typically 2% too large with Pr or Nd and 1 to 2% too small with Dy to Tm, against 0.5% too large with Y, La or Lu."], "structure": {"cell": {"a": 4.28, "c": 23.848}, "sites": [["Rb", "3a", 0, 0, 0], ["Tb", "3b", 0, 0, 0.5], ["Se", "6c", 0, 0, 0.2328]], "relaxed_in": "LAK", "starting_structure": "a measured one from the Crystallography Open Database", "before_relaxation": {"space_group": "R-3m", "cell": {"a": 4.22, "c": 23.631}, "sites": [["Rb", "3a", 0, 0, 0], ["Tb", "3b", 0, 0, 0.5], ["Se", "6c", 0, 0, 0.2327]]}}, "values": {"volume_Å3_per_atom": 31.53, "density_g_per_cm3": 5.3, "formation_energy_eV_per_atom": -1.973, "band_gap_eV": 2.51, "least_direct_gap_eV": 3.21, "magnetic_order_without_4f_moments": "none"}, "measured": ["Measured at 153 K: a = 4.220 Å and c = 23.631 Å (Deng et al., Inorganic Chemistry, 2002; COD 4318775). The relaxed volume is 3.8% larger. In the measured cell, the relaxed fractional coordinates put every atom within 0.01 Å of its measured place."], "notes_on_the_results": {"notes": ["Relaxed RbTbSe₂: space group R-3m, 4 atoms in the primitive cell, 31.53 Å³ per atom, 5.30 g/cm³", "Neighbours: Rb has 6 Se at 3.44 Å [RbSe₆ octahedron, angles 77 to 103°]. Tb has 6 Se at 2.93 Å [TbSe₆ octahedron, angles 86 to 94°]. Se has 3 Tb at 2.93 Å and 3 Rb at 3.44 Å.", "Formation energy: −1.973 eV per atom, from bcc Rb (space group Im-3m), hcp Tb (space group P6_3/mmc, with weak ferromagnetic 5d moments in LAK) and trigonal Se (space group P3_121).", "Magnetism: no moments survive from a start with parallel spins. Tb's 4f moment is left out, since its 4f electrons are held in the core.", "Band gap (LAK): 2.51 eV, indirect, from Γ to the zone-boundary point k = (0, 0.5, 1). The least direct gap is 3.21 eV, at the zone-boundary point k = (0, 0.5, 1). Here k is in the reciprocal axes of the conventional cell."]}, "run_times": {"this_calculation": ["VASP, LAK single point, 2 runs (4 atoms): 37 s (49 k-points, spin-polarised, light settings) and 85 s (196 k-points) on 4 vCPUs (AMD EPYC).", "The learned potential PET-OMat, finite-difference Hessian to precondition DFT's relaxation (4 atoms): 11 s on 4 vCPUs (Intel Xeon).", "VASP, LAK relaxation (4 atoms, 49 k-points, 3 steps): 92 s on 4 vCPUs (AMD EPYC).", "VASP, LAK single point with band energies (4 atoms, 81 k-points, bands at 59 k-points): 2.6 min on 4 vCPUs (AMD EPYC).", "Together these used 25 vCPU-minutes."]}}